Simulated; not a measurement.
{"formula": "Ba2Mg3Bi4", "space_group": "Cmce", "property": "electric field gradients and quadrupole couplings", "method": {"name": "r²SCAN+rVV10", "program": "dft", "known_error": "In our tests on 74 crystals, 83 quadrupole couplings of various elements lay typically 10% from the measured ones, and within 25% four times in five, though small ones can be far off."}, "notes": ["The gradients are for atoms at rest. Vzz is the tensor's principal value of largest size. A coupling is the size of eQVzz/h, for the isotope's tabulated quadrupole moment Q (Stone, IAEA, INDC(NDS)-0833, 2021, and for Bi arXiv:2503.19488). A site's number counts its element's sites in the structure's order. The gradients are calculated with harder PAW data than usual, which can change the gradients at elements other than Bi by about a tenth.", "Spin–orbit coupling is left out, which can move the gradients at and beside Bi. In our tests it moved some heavy elements' by next to nothing, and Bi's in Bi₂Se₃ by over half."], "caution": "Some of these results are doubtful; see the notes after them.", "structure": {"cell": {"a": 6.925, "b": 17.634, "c": 9.153}, "sites": [["Ba", "8f", 0, 0.115, 0.4177], ["Mg", "4a", 0, 0, 0], ["Mg", "8e", 0.25, 0.2845, 0.25], ["Bi", "8e", 0.25, 0.4506, 0.25], ["Bi", "8f", 0, 0.1897, 0.0569]], "relaxed_in": "r²SCAN+rVV10", "starting_structure": "a calculated one from the Alexandria database"}, "values": {"sites": {"Ba": {"Vzz_1e21_V_per_m2": 1.08, "asymmetry": 0.8, "isotope": "137Ba", "quadrupole_coupling_size_MHz": 6.16, "highest_NQR_line_MHz": 3.39}, "Mg1": {"Vzz_1e21_V_per_m2": 1.53, "asymmetry": 0.6, "isotope": "25Mg", "quadrupole_coupling_size_MHz": 7.37, "highest_NQR_line_MHz": 2.08}, "Mg2": {"Vzz_1e21_V_per_m2": 1.43, "asymmetry": 0.4, "isotope": "25Mg", "quadrupole_coupling_size_MHz": 6.89, "highest_NQR_line_MHz": 2.01}, "Bi1": {"Vzz_1e21_V_per_m2": 89.0, "asymmetry": 0.0, "Vzz_axis": "along a", "isotope": "209Bi", "quadrupole_coupling_size_MHz": 908, "highest_NQR_line_MHz": 151}, "Bi2": {"Vzz_1e21_V_per_m2": 21.5, "asymmetry": 0.99, "isotope": "209Bi", "quadrupole_coupling_size_MHz": 219, "highest_NQR_line_MHz": 33.4}}}, "ground_state": {"method": "r²SCAN+rVV10", "program": "dft", "energy_above_hull_meV_per_atom": 50, "magnetic_order": "none"}, "notes_on_the_results": {"notes": ["By Löwdin's projections, Bi1's p orbital along the axis of Vzz holds 1.04 electrons, and the two across it 1.48 each on average; Bi2's p orbital along the axis of Vzz holds 1.41 electrons, and the two across it 1.41 each on average. These counts move charge from anions to cations, so they compare only between sites with like neighbours, and to about 0.03 electron. In our tests such counts followed large changes of a gradient, but not always those of about 10%.", "At Ba, Mg1 and Mg2, a coarser mesh of k-points may change the gradient by up to a quarter, or by 0.04 × 10²¹ V/m² where it is small.", "Where the asymmetry is near 1, Vzz's sign and axis say little."]}, "run_times": {"this_property": ["r²SCAN+rVV10 single point with electric field gradients, 2 runs (18 atoms, 800 eV cutoff): 45 s (360 k-points) and 86 s (160 k-points) on 16 vCPUs.", "r²SCAN+rVV10 single point (18 atoms, 160 k-points): 47 s on 16 vCPUs (Intel Xeon).", "Together these used 47 vCPU-minutes."]}}